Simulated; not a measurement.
{"material": "amorphous SiO₂/largely crystalline HfO₂ with an oxide layer of 50% Nb and 50% Tm", "family": "dipole layers between amorphous silica and largely crystalline hafnia", "design": {"dopant": "Tm", "codopant": "Nb", "share": 50}, "added_cations_1e14_per_cm2": {"Nb": 3.63, "Tm": 3.63}, "method": "Learned potentials made this structure. NEP89 quenched the two films, and PET-MAD relaxed them, and then, with every mass set to 25 u, melted the middle of the stack at 5000 K, held it at 3200 K for 4.5 ps, cooled it to 1400 K in 9 ps and then to 100 K, and relaxed it. r²SCAN in our DFT code at 500 eV (PAW, Γ point, dipole correction) then relaxed it for up to 12 steps, towards 0.12 eV/Å. Atoms tagged 0 stayed where the potentials put them, and those tagged 2 moved as one body. The undoped stacks' and crystalline oxides' values were calculated beforehand in our DFT code, with the same PAW files. A threshold shift is the vacuum step of a blank, which is the same stack with a layer of HfO₂, less this stack's. The learned potential is poor for open 4f shells, so it melted Lu in place of Tm, and only the DFT relaxation tells the two apart. There Tm is trivalent, with its 4f electrons held in the core, so their levels are left out of the gap.", "check_against_measurements": "This method missed its check: for six elements, differences between mean shifts were 0.32 V off, where 0.25 was allowed and predicting no change gives 0.44. That supports a large change's direction, and not its size. The other quantities are unchecked. No measured shift was compared for Nb. No measured shift was compared for Tm.", "limits": "There is no silicon channel, gate metal or fixed charge, and the layer was put at the interface by hand. The potentials have no explicit long-range electrostatics. PET-MAD's energies favour large dipoles more than r²SCAN's do, so it probably exaggerates differences between layers. The slab's free faces can set its gap. The melt's height is fixed by an assumed volume for each oxide, which the added thickness mostly repeats.", "note": "This is one small glass. Its step scatters from glass to glass by 0.6 to 1.2 V, depending on the layer, so only the mean of many is a prediction. A state's shares are as our DFT code divides it among the atoms, and another division would give other shares.", "caution": "Some of these results are doubtful; see the notes after them.", "zero_of_the_shifts": "The blank only adds HfO₂ to HfO₂, which should shift nothing, yet its vacuum step lies 0.26 ± 0.05 V from that of the stack with no layer, for an unknown cause. So the zero of these shifts is unsure by about that much, and those from the blank were mostly more negative than the measured ones. This layer's mean shift is negative from the blank and positive from the stack with no layer, so the calculation doesn't show which way it moves a threshold.", "threshold_shift_of_all_cells_V": {"mean": -0.153, "standard_error": 0.073, "cells": 128, "mean_from_the_stack_with_no_layer": 0.112}, "r2SCAN": {"vacuum_step_hafnia_less_silica_eV": -0.788, "slab_gap_eV": 0.726, "highest_filled_state_shares": {"O": 0.93, "Si": 0.06, "Hf": 0.0, "Tm": 0.0, "Nb": 0.0}, "lowest_empty_state_shares": {"O": 0.43, "Si": 0.57, "Hf": 0.0, "Tm": 0.0, "Nb": 0.0}, "threshold_shift_V": -0.266, "largest_force_left_eV_per_angstrom": 0.072, "dopants": {"Nb": {"effective_coordination_number": 4.9, "oxygen_bond_angstrom": 1.944, "share_of_its_oxygens_on_Si": 0.1, "share_of_its_oxygens_on_Hf": 0.71}, "Tm": {"effective_coordination_number": 5.48, "oxygen_bond_angstrom": 2.238, "share_of_its_oxygens_on_Si": 0.25, "share_of_its_oxygens_on_Hf": 0.55}}, "Si_O_Si_bridges": 44, "oxygens_on_one_Si": 7, "O_O_bonds": 0}, "structure_from_the_learned_potentials": {"cell_angstrom": [10.5, 10.5, 30.0], "elements": "O Si O O O Si Si Si Si O O Si O O Si O O Si O O O Si O O O O O Si Si Si O O O O O Si O Si O Si O O O Si Si O O O Si Si O O Si O Si O O O O O O Si O O Si O O O O O O Si Hf O O Hf O Hf O Hf O O Hf O Hf O O O O O Hf Hf Hf O O Hf O O O Hf O Hf O Hf O O O O Hf Hf Hf Hf O Hf O O O Hf O O O O O Hf O Hf O O O O Hf O O O O Hf O O O O O Hf O O Tm O O O O O O Tm Nb Nb O O O O O O Nb O O Tm O Nb O Tm", "tags": "000101101000011110101101111000110100010111000001100111101000011001010111222211211122221111112221221122221111221112222112212122111112211121222211111111111111111111111111", "positions_angstrom": [[9.705, 2.914, 5.555], [5.353, 4.503, 6.966], [2.316, 9.972, 6.08], [6.014, 3.737, 10.887], [0.91, 6.389, 7.896], [4.497, 6.569, 15.377], [5.079, 0.082, 12.067], [0.956, 6.766, 6.296], [2.106, 7.121, 13.64], [6.154, 0.969, 8.161], [7.594, 1.298, 5.993], [10.492, 2.656, 8.705], [0.578, 3.699, 7.61], [5.774, 8.565, 8.772], [4.709, 2.787, 11.1], [10.114, 0.039, 10.428], [2.133, 9.944, 10.448], [9.18, 1.547, 6.332], [5.237, 10.276, 10.511], [6.654, 5.392, 6.586], [0.86, 3.641, 12.049], [2.164, 9.695, 12.064], [1.204, 1.643, 9.083], [0.916, 0.015, 12.7], [7.615, 7.452, 13.208], [5.114, 1.713, 12.271], [0.962, 7.388, 14.738], [7.882, 5.614, 7.592], [3.874, 9.891, 6.616], [2.011, 6.292, 9.081], [3.551, 7.349, 14.3], [6.307, 6.293, 10.209], [5.508, 2.968, 6.449], [0.369, 6.18, 17.517], [10.183, 0.298, 5.982], [0.75, 9.684, 6.545], [4.953, 0.424, 5.914], [6.864, 7.7, 9.458], [9.308, 1.839, 7.93], [2.119, 4.576, 11.822], [9.525, 1.834, 12.291], [3.471, 3.753, 11.583], [0.666, 5.363, 5.473], [6.073, 1.426, 6.596], [3.725, 6.947, 6.779], [9.153, 5.271, 6.747], [5.13, 4.514, 8.587], [1.865, 5.532, 10.415], [9.775, 3.342, 11.68], [10.303, 4.247, 6.289], [4.221, 5.457, 6.321], [9.864, 3.316, 10.04], [0.955, 0.084, 9.51], [8.839, 9.778, 12.631], [6.318, 4.781, 9.685], [3.804, 10.355, 8.18], [8.782, 4.343, 12.406], [2.442, 7.147, 5.843], [4.506, 8.368, 6.542], [0.769, 9.697, 8.178], [0.193, 8.203, 6.079], [7.565, 8.777, 12.329], [6.233, 9.743, 12.85], [7.91, 7.113, 8.242], [4.909, 0.551, 9.13], [1.948, 8.113, 12.358], [7.689, 4.542, 8.813], [4.3, 1.972, 9.763], [3.37, 6.848, 8.375], [3.618, 10.113, 12.662], [7.597, 8.466, 10.735], [9.932, 0.282, 12.034], [1.002, 6.518, 24.088], [0.994, 2.516, 22.52], [1.002, 5.041, 22.704], [4.5, 1.264, 24.101], [9.7, 8.842, 20.886], [0.983, 7.879, 20.365], [2.751, 5.367, 24.52], [1.084, 2.492, 20.357], [9.929, 1.22, 20.049], [8.038, 6.101, 18.767], [6.249, 3.927, 22.994], [6.252, 0.116, 24.527], [0.998, 1.261, 24.1], [7.998, 10.294, 22.706], [5.449, 5.388, 14.73], [2.758, 3.607, 20.958], [1.153, 4.014, 18.905], [3.563, 5.893, 16.54], [8.136, 2.112, 20.469], [4.451, 2.478, 20.41], [8.0, 6.517, 24.091], [4.496, 7.765, 22.513], [1.0, 10.296, 22.699], [9.725, 3.406, 15.28], [2.748, 2.558, 24.475], [7.995, 2.517, 22.515], [6.34, 4.008, 17.278], [2.808, 5.085, 18.255], [6.252, 7.807, 24.468], [7.999, 1.266, 24.099], [4.501, 10.292, 22.712], [2.75, 3.926, 22.999], [7.988, 3.501, 19.023], [6.238, 6.399, 20.657], [2.63, 1.167, 20.423], [7.742, 3.391, 15.078], [6.25, 9.179, 22.996], [9.749, 9.182, 22.985], [9.73, 4.836, 18.944], [6.351, 4.906, 19.185], [1.371, 1.251, 18.008], [4.5, 6.512, 24.096], [2.744, 7.81, 24.466], [9.742, 2.562, 24.477], [7.996, 7.767, 22.506], [2.813, 10.299, 18.941], [9.414, 3.9, 17.126], [9.751, 5.372, 24.518], [4.499, 5.041, 22.705], [4.612, 1.128, 18.858], [9.75, 7.812, 24.456], [4.545, 7.608, 20.354], [4.496, 2.513, 22.515], [2.748, 9.178, 22.991], [6.204, 3.665, 20.845], [9.157, 1.505, 16.427], [9.772, 3.697, 20.809], [7.77, 8.682, 18.831], [8.13, 7.478, 20.418], [9.751, 0.118, 24.516], [6.25, 5.366, 24.519], [10.035, 6.43, 20.229], [6.229, 8.94, 20.851], [6.172, 10.277, 19.236], [2.745, 0.115, 24.519], [4.382, 4.215, 19.106], [7.999, 5.044, 22.703], [1.002, 7.766, 22.502], [6.247, 2.558, 24.47], [9.748, 3.929, 23.0], [6.348, 1.153, 20.718], [3.854, 1.619, 15.078], [9.899, 0.065, 18.072], [3.148, 10.392, 16.82], [8.04, 6.91, 16.107], [1.004, 2.341, 15.215], [2.762, 6.598, 19.62], [1.06, 9.229, 18.894], [9.719, 5.374, 14.858], [7.718, 5.508, 13.946], [10.104, 7.072, 16.085], [6.816, 7.734, 17.308], [9.891, 8.779, 16.69], [4.471, 9.056, 18.962], [2.167, 5.617, 13.026], [5.563, 6.719, 18.275], [6.396, 9.627, 17.152], [7.783, 1.015, 18.574], [2.377, 1.753, 16.312], [3.162, 3.323, 16.934], [2.791, 8.882, 20.874], [4.96, 10.266, 15.737], [6.191, 1.588, 16.286], [7.658, 2.456, 17.124], [5.392, 7.861, 15.847], [5.078, 3.416, 15.701]]}, "structure_after_r2SCAN": {"cell_angstrom": [10.5, 10.5, 30.0], "elements": "O Si O O O Si Si Si Si O O Si O O Si O O Si O O O Si O O O O O Si Si Si O O O O O Si O Si O Si O O O Si Si O O O Si Si O O Si O Si O O O O O O Si O O Si O O O O O O Si Hf O O Hf O Hf O Hf O O Hf O Hf O O O O O Hf Hf Hf O O Hf O O O Hf O Hf O Hf O O O O Hf Hf Hf Hf O Hf O O O Hf O O O O O Hf O Hf O O O O Hf O O O O Hf O O O O O Hf O O Tm O O O O O O Tm Nb Nb O O O O O O Nb O O Tm O Nb O Tm", "tags": "000101101000011110101101111000110100010111000001100111101000011001010111222211211122221111112221221122221111221112222112212122111112211121222211111111111111111111111111", "positions_angstrom": [[9.705, 2.914, 5.555], [5.353, 4.503, 6.966], [2.316, 9.972, 6.08], [6.02, 3.824, 10.876], [0.91, 6.389, 7.896], [5.151, 6.541, 15.102], [5.097, 0.16, 12.073], [0.956, 6.766, 6.296], [2.722, 7.134, 13.477], [6.154, 0.969, 8.161], [7.594, 1.298, 5.993], [10.492, 2.656, 8.705], [0.578, 3.699, 7.61], [5.832, 8.695, 8.703], [4.768, 2.81, 11.027], [10.135, 0.044, 10.412], [2.168, 9.988, 10.422], [9.18, 1.547, 6.332], [5.207, 10.288, 10.532], [6.654, 5.392, 6.586], [0.899, 3.753, 12.189], [2.25, 9.71, 12.022], [1.204, 1.643, 9.083], [0.92, -0.127, 12.686], [7.795, 7.549, 13.156], [5.276, 1.779, 12.182], [1.782, 7.506, 14.715], [7.882, 5.614, 7.592], [3.874, 9.891, 6.616], [2.011, 6.292, 9.081], [4.27, 7.233, 13.9], [6.277, 6.374, 10.137], [5.508, 2.968, 6.449], [1.191, 6.196, 17.306], [10.183, 0.298, 5.982], [0.75, 9.684, 6.545], [4.953, 0.424, 5.914], [6.853, 7.782, 9.395], [9.308, 1.839, 7.93], [2.209, 4.588, 11.797], [9.698, 1.892, 12.26], [3.459, 3.664, 11.481], [0.666, 5.363, 5.473], [6.073, 1.426, 6.596], [3.725, 6.947, 6.779], [9.153, 5.271, 6.747], [5.13, 4.514, 8.587], [1.864, 5.513, 10.404], [9.862, 3.401, 11.64], [10.303, 4.247, 6.289], [4.221, 5.457, 6.321], [9.972, 3.378, 10.027], [0.975, 0.089, 9.497], [8.783, 9.942, 12.592], [6.32, 4.846, 9.669], [3.804, 10.355, 8.18], [8.861, 4.473, 12.191], [2.442, 7.147, 5.843], [4.506, 8.368, 6.542], [0.769, 9.697, 8.178], [0.193, 8.203, 6.079], [7.607, 8.843, 12.273], [6.234, 9.778, 12.886], [7.91, 7.113, 8.242], [4.909, 0.551, 9.13], [2.33, 8.102, 12.226], [7.689, 4.542, 8.813], [4.332, 1.99, 9.712], [3.37, 6.848, 8.375], [3.614, 10.307, 12.662], [7.597, 8.536, 10.693], [9.985, 0.31, 12.01], [1.948, 6.435, 23.729], [1.94, 2.433, 22.161], [1.948, 4.958, 22.345], [5.446, 1.181, 23.741], [10.626, 8.776, 20.5], [1.925, 7.805, 19.998], [3.697, 5.285, 24.161], [2.029, 2.413, 20.009], [10.882, 1.146, 19.706], [8.962, 5.985, 18.474], [7.195, 3.845, 22.635], [7.198, 0.033, 24.167], [1.944, 1.178, 23.741], [8.944, 10.212, 22.347], [6.131, 5.346, 14.542], [3.692, 3.54, 20.595], [2.078, 3.939, 18.554], [4.192, 5.945, 16.265], [9.084, 2.023, 20.12], [5.387, 2.387, 20.054], [8.946, 6.434, 23.732], [5.442, 7.682, 22.153], [1.946, 10.213, 22.339], [10.608, 3.472, 14.928], [3.694, 2.475, 24.115], [8.941, 2.435, 22.155], [7.253, 3.931, 16.954], [3.732, 4.997, 17.989], [7.198, 7.724, 24.109], [8.945, 1.183, 23.739], [5.447, 10.21, 22.352], [3.696, 3.843, 22.639], [8.931, 3.389, 18.661], [7.175, 6.325, 20.326], [3.572, 1.097, 20.038], [8.602, 3.395, 14.803], [7.196, 9.096, 22.637], [10.695, 9.099, 22.625], [10.654, 4.765, 18.637], [7.283, 4.812, 18.862], [2.288, 1.216, 17.659], [5.446, 6.429, 23.736], [3.69, 7.727, 24.106], [10.688, 2.479, 24.117], [8.942, 7.684, 22.146], [3.756, 10.211, 18.557], [10.337, 3.935, 16.772], [10.697, 5.29, 24.159], [5.445, 4.958, 22.346], [5.548, 1.057, 18.492], [10.696, 7.73, 24.096], [5.488, 7.532, 20.004], [5.442, 2.431, 22.156], [3.694, 9.096, 22.631], [7.17, 3.576, 20.499], [10.112, 1.535, 16.062], [10.704, 3.608, 20.464], [8.537, 8.546, 18.501], [9.067, 7.385, 20.073], [10.697, 0.035, 24.157], [7.196, 5.283, 24.16], [10.966, 6.35, 19.93], [7.114, 8.891, 20.516], [7.101, 10.216, 18.885], [3.691, 0.033, 24.16], [5.325, 4.11, 18.787], [8.945, 4.962, 22.344], [1.948, 7.684, 22.142], [7.193, 2.476, 24.11], [10.694, 3.847, 22.64], [7.285, 1.082, 20.357], [4.752, 1.557, 14.774], [10.847, 0.029, 17.731], [4.022, 10.342, 16.464], [8.756, 6.848, 15.831], [1.924, 2.437, 14.91], [3.664, 6.518, 19.333], [2.0, 9.158, 18.514], [10.48, 5.47, 14.544], [8.296, 5.631, 13.892], [10.86, 7.026, 15.898], [7.539, 7.7, 16.991], [10.556, 8.73, 16.464], [5.419, 8.964, 18.574], [2.517, 5.619, 12.954], [6.376, 6.589, 17.986], [7.285, 9.583, 16.767], [8.746, 0.903, 18.215], [3.268, 1.739, 15.986], [4.126, 3.272, 16.61], [3.73, 8.824, 20.502], [5.846, 10.191, 15.349], [7.14, 1.504, 15.953], [8.588, 2.398, 16.781], [6.05, 7.821, 15.596], [6.014, 3.283, 15.358]]}, "notes_on_the_results": {"known_limit": "Where our DFT code holds a lanthanide's 4f shell in the core, it uses pslibrary's PAW files with an added f projector. That projector was set by agreement with VASP, so a repeat in VASP isn't wholly independent. "}, "run_times": ["melt and quench of 2 cells with the learned potential PET-MAD, 64 runs (168 atoms): 2,195 to 6,364 s each on 4 vCPUs (AMD EPYC, Intel Xeon).", "r²SCAN relaxation in our DFT code, 128 runs (168 atoms): 156 to 834 s each on 16 vCPUs (AMD EPYC, Intel Xeon).", "HSE06 single point in our DFT code, 4 runs (168 atoms): 662 to 961 s each on 16 vCPUs (AMD EPYC)."]}